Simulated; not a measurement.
{"formula": "La6MnSn2S14", "space_group": "P3", "property": "band gap", "method": {"name": "HSE06, without phonons or spin–orbit coupling, but for the values that name the coupling", "program": "dft", "known_error": "In our tests on eight chalcogenides of divalent manganese, HSE06 missed the measured gap by 0.3 eV on average, and was about 1 eV too narrow in the one oxide."}, "notes": ["The least direct gap is taken within one spin.", "Excitations within a partly filled d shell can absorb light far below this gap.", "That is with the moments along c, and is only an estimate, since a magnet's band edges may be other states in the two methods.", "The remaining notes are on the crystal's structure and ground state.", "r²SCAN can choose the wrong magnetic order, or give one to a crystal that really has none."], "caution": "The crystal's structure or ground state is in some doubt; see the notes after the results.", "structure": {"cell": {"a": 10.364, "c": 6.049}, "sites": [["La", "3d", 0.1338, 0.3559, 0], ["La", "3d", 0.3574, 0.2248, 0.4959], ["Mn", "1a", 0, 0, 0.7218], ["Sn", "1b", "1/3", "2/3", 0.578], ["Sn", "1c", "2/3", "1/3", 0.0705], ["S", "1b", "1/3", "2/3", 0.189], ["S", "1c", "2/3", "1/3", 0.6822], ["S", "3d", 0.092, 0.2451, 0.484], ["S", "3d", 0.092, 0.5755, 0.7424], ["S", "3d", 0.2444, 0.1501, 0.9539], ["S", "3d", 0.5145, 0.0924, 0.2362]], "relaxed_in": "r²SCAN", "starting_structure": "a guess, made by putting other elements into another crystal's structure, and relaxing or resizing it with learned potentials"}, "values": {"band_gap_eV": 2.7, "gap_type": "between opposite spins", "valence_top_at": "M", "conduction_bottom_at": "L", "least_direct_gap_eV": 2.81, "least_direct_gap_at": "M", "band_gap_with_spin_orbit_eV": 2.7}, "ground_state": {"method": "r²SCAN", "program": "dft", "energy_above_hull_meV_per_atom": 0, "band_gap_eV": 1.82, "band_gap_with_spin_orbit_eV": 1.83, "magnetic_order": "ferromagnetic", "kind_of_order_is_decided_in_this_method": false}, "notes_on_the_results": {"notes": ["The valence top is in the majority spin, and the conduction bottom in the other.", "Spin–orbit coupling doesn't change the gap in r²SCAN on this structure, and so is taken not to change HSE06's.", "The remaining notes are on the crystal's structure and ground state.", "The magnetic order is undecided, since the lowest states are too close to rank with confidence.", "The gap depends on the order: in r²SCAN and on the same k-points, another state, with opposed spins and no net moment, has a gap that is 0.14 eV wider."]}, "run_times": {"this_property": ["HSE06 single point with band energies (23 atoms, 16 k-points, bands at 2 k-points, spin-polarised): 8.0 min on 16 vCPUs (AMD EPYC)."]}}